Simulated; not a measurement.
{"material": "NiB on Ga₂AsSb(001)", "family": "metallic compounds on III–V and II–VI semiconductors", "design": {"semiconductor": "Ga2AsSb", "face": "(001)", "contact": "NiB"}, "name": "NiB on Ga₂AsSb(001)", "semiconductor": "Ga2AsSb", "semiconductor_face": "(001)", "contact": "NiB", "contact_structure": "relaxed from COD 9008947", "contact_space_group": "Cmcm", "spin": "none, so any magnetic order is left out", "terminating_element": null, "segregated_element": null, "method": "Periodic cells of alternating semiconductor and contact, each with two interfaces and its own orientation of the contact, which takes the strain. The learned potential PET-MAD chose each cell's endings and arrangement. Our DFT code then relaxed all but the semiconductor's middle in r²SCAN (PAW, 480 eV). A barrier joins r²SCAN's Fermi level to the bulk's HSE06 band edges through the electrostatic potential in that middle, with spin–orbit coupling in the valence edge. It and the interface energy are means of the cell's two interfaces. The interface energy is against the bulk semiconductor and the strained contact, whose strain energy is the learned potential's, at the chemical potentials given, which are in the middle of any range that is left free, and against the pure element for any added atoms. That with no reservoir has each cell at the potentials that favour it least, of those that the two crystals allow with the difference between the two mixed elements held as given. A relaxation has settled once its forces are under 0.12 eV/Å and the next step promises under 0.03 eV, or once they are under 0.35 eV/Å and two steps have gained under 0.03 eV.", "check_against_measurements": {"summary": "This method failed its comparison with measurements on such contacts. Against 47 published barriers of cleanly laid contacts on III–V crystals, nearly all pure metals and two on an antimony-covered face, it was 0.30 eV off (root mean square), and 0.19 eV too low on average. The difference between two contacts on one crystal was 0.22 eV off, which is worse than the 0.17 eV of predicting none, though the difference between two semiconductors under one metal did beat that. These compounds, the ordered alloys and interface energies are unchecked. So these values are this method's, and aren't known to be a real contact's.", "properties": {}}, "notes": ["arsenic's chemical potential is against its layers as r²SCAN relaxed them, which lie much further apart than in grey arsenic", "every interface is clean and at 0 K; the search lets the outer 3 to 4 Å of each crystal mix, which for a reactive metal can take up most or all of the contact, as that may be only 11 Å thick", "the search is short and can miss the lowest arrangement, and the barriers have no image lowering or band bending", "the k-mesh is shifted to leave out the zone's centre, so states at a band's very edge aren't sampled; a negative barrier means that the Fermi level lies in the band, and its size is rough", "VASP supplied the band edges' small steps from the k-mesh to the true extrema, and the spin–orbit shift", "the two mixed elements' chemical potentials differ as the energies of formation of GaAs and GaSb do, or as nearly as the contact allows", "Ga₂AsSb is an ordered crystal, which stands for the alloy with equal parts", "a parent compound's calculated gap is 0.2 to 0.4 eV too narrow, so this crystal's is probably narrower than the real alloy's"], "caution": "Some of these results are doubtful; see the notes after them.", "electron_barrier_eV": 0.16, "hole_barrier_eV": 0.26, "hse06_band_gap_eV": 0.41, "interface_energy_J_per_m2": 0.85, "interface_energy_with_no_reservoir_J_per_m2": 1.36, "values_are": "means over the cells", "cells_without_a_result": 0, "barrier_standard_error_eV": 0.08, "barrier_standard_error_is": "from the 0.14 eV by which such a contact's cells usually scatter", "chemical_potentials_against_the_elements_eV": {"Ga": -0.2, "As": -0.63, "Sb": -0.2, "Ni": -0.25, "B": -0.25}, "cells": [{"contact_face": "(010)", "contact_strains_percent": [1.2, -0.4], "area_angstrom2": 69.7, "formula": "As18B48Ga33Ni64Sb17", "electron_barrier_eV": 0.08, "hole_barrier_eV": 0.33, "interface_energy_J_per_m2": 0.74, "rough_electron_barriers_at_the_semiconductors_upper_and_lower_faces_from_the_field_in_its_middle_eV": [0.17, 0.0], "k_mesh": [4, 4, 1], "largest_force_eV_per_angstrom": 0.089, "relaxation_settled": true, "thickest_mixed_layer_angstrom": 0.0, "contact_atoms": 112, "contact_atoms_over_3.6_angstrom_from_the_semiconductors": 79, "structure_from_the_learned_potential": {"lattice_angstrom": [[8.351, 0.0, 0.0], [0.0, 8.351, 0.0], [2.99, 3.123, 37.797]], "species": ["B", "B", "B", "B", "B", "B", "B", "B", "B", "B", "B", "B", "B", "B", "B", "B", "Ni", "Ni", "Ni", "Ni", "Ni", "Ni", "Ni", "Ni", "Ni", "Ni", "Ni", "Ni", "Ni", "Ni", "Ni", "Ni", "As", "As", "As", "As", "Ga", "Ga", "Ga", "Ga", "Sb", "Sb", "Sb", "Sb", "Ga", "Ga", "Ga", "Ga", "As", "As", "As", "As", "Ga", "Ga", "Ga", "Ga", "Sb", "Sb", "Sb", "Sb", "Ga", "Ga", "Ga", "Ga", "As", "As", "As", "As", "Ga", "Ga", "Ga", "Ga", "Sb", "Sb", "Sb", "Sb", "Ga", "Ga", "Ga", "Ga", "As", "As", "As", "As", "Ga", "Ga", "Ga", "Ga", "Sb", "Sb", "Sb", "Sb", "Sb", "Ga", "Ga", "Ga", "Ga", "As", "As", "Ga", "Ni", "Ni", "Ni", "Ni", "Ni", "Ni", "Ni", "Ni", "Ni", "Ni", "Ni", "Ni", "Ni", "Ni", "Ni", "Ni", "B", "B", "B", "B", "B", "B", "B", "B", "B", "B", "B", "B", "B", "B", "B", "B", "Ni", "Ni", "Ni", "Ni", "Ni", "Ni", "Ni", "Ni", "Ni", "Ni", "Ni", "Ni", "Ni", "Ni", "Ni", "Ni", "B", "B", "B", "B", "B", "B", "B", "B", "B", "B", "B", "B", "B", "B", "B", "B", "Ni", "Ni", "Ni", "Ni", "Ni", "Ni", "Ni", "Ni", "Ni", "Ni", "Ni", "Ni", "Ni", "Ni", "Ni", "Ni"], "cartesian_positions_angstrom": [[7.317, 3.139, -17.113], [3.141, 3.138, -17.113], [7.316, 7.315, -17.113], [3.141, 7.315, -17.113], [5.225, 5.23, -17.113], [5.225, 1.053, -17.112], [1.049, 1.054, -17.113], [1.049, 5.228, -17.112], [2.094, 6.273, -16.11], [6.271, 2.097, -16.11], [0.009, 0.008, -16.102], [4.186, 4.183, -16.102], [4.185, 0.008, -16.102], [0.01, 4.184, -16.102], [2.095, 2.097, -16.101], [6.27, 6.274, -16.101], [8.353, 6.272, -15.618], [4.178, 2.095, -15.618], [0.01, 2.097, -15.617], [4.185, 6.272, -15.617], [6.277, 4.194, -15.573], [2.099, 0.017, -15.573], [2.102, 4.179, -15.566], [6.276, 0.005, -15.566], [6.267, 2.106, -14.094], [2.09, 6.278, -14.094], [0.02, 0.009, -14.067], [4.199, 4.182, -14.067], [0.015, 4.186, -14.067], [4.188, 0.008, -14.067], [6.267, 6.272, -14.058], [2.093, 2.094, -14.058], [6.275, 0.006, -12.865], [2.102, 4.18, -12.865], [2.099, 0.017, -12.853], [6.277, 4.195, -12.852], [4.169, 6.272, -12.837], [8.346, 2.098, -12.837], [4.191, 2.097, -12.836], [0.014, 6.275, -12.836], [7.739, 2.093, -10.2], [3.563, 6.269, -10.2], [0.617, 6.27, -10.201], [4.792, 2.094, -10.201], [4.178, 8.358, -8.693], [0.002, 8.356, -8.69], [4.177, 4.181, -8.69], [8.353, 4.182, -8.692], [6.264, 8.29, -7.299], [6.266, 4.247, -7.299], [2.09, 0.072, -7.299], [2.088, 4.114, -7.299], [6.263, 6.269, -5.874], [6.264, 2.093, -5.936], [2.088, 6.268, -5.936], [2.088, 2.094, -5.874], [8.351, 6.264, -4.326], [0.0, 2.088, -4.326], [4.176, 6.264, -4.326], [4.176, 2.088, -4.326], [0.0, 0.0, -2.748], [0.0, 4.176, -2.748], [4.176, 0.0, -2.748], [4.176, 4.176, -2.748], [6.264, 8.351, -1.374], [6.264, 4.176, -1.374], [2.088, 0.0, -1.374], [2.088, 4.176, -1.374], [6.264, 6.264, 0.0], [6.264, 2.088, 0.0], [2.088, 6.264, 0.0], [2.088, 2.088, 0.0], [8.351, 6.264, 1.579], [0.0, 2.088, 1.579], [4.176, 6.264, 1.579], [4.176, 2.088, 1.579], [0.0, 0.0, 3.158], [0.0, 4.176, 3.158], [4.176, 0.0, 3.158], [4.176, 4.176, 3.158], [6.264, 8.351, 4.531], [6.264, 4.176, 4.531], [2.088, 0.0, 4.531], [2.088, 4.176, 4.531], [6.282, 6.258, 5.924], [6.286, 2.095, 5.926], [2.095, 6.265, 5.934], [2.09, 2.087, 5.933], [8.352, 5.651, 7.463], [8.353, 2.696, 7.471], [4.2, 1.489, 7.451], [4.201, 6.856, 7.459], [1.887, 0.001, 9.768], [8.18, 6.269, 10.103], [8.185, 2.081, 10.118], [4.105, 6.303, 10.134], [4.112, 2.042, 10.121], [6.116, 4.185, 10.057], [1.964, 4.177, 10.204], [6.074, 0.011, 10.383], [4.079, 4.167, 11.34], [8.216, -0.008, 11.372], [1.982, 2.078, 11.347], [1.965, 6.279, 11.348], [6.159, 6.197, 11.381], [6.158, 2.181, 11.379], [8.178, 4.179, 11.376], [3.922, 8.35, 11.401], [1.96, 4.176, 12.846], [6.108, 0.008, 12.897], [4.048, 6.26, 12.911], [4.055, 2.085, 12.912], [8.23, 2.08, 12.912], [8.225, 6.269, 12.917], [6.12, 4.184, 12.922], [1.92, 0.002, 12.924], [1.952, 6.265, 13.39], [1.958, 2.084, 13.389], [8.204, -0.0, 13.405], [4.039, 4.175, 13.395], [8.217, 4.175, 13.402], [6.128, 6.267, 13.411], [6.133, 2.088, 13.411], [4.025, 0.001, 13.412], [2.998, 3.13, 14.404], [0.913, 5.218, 14.407], [2.992, 7.303, 14.417], [7.18, 3.127, 14.418], [7.171, 7.306, 14.424], [5.078, 5.223, 14.422], [0.904, 1.048, 14.424], [5.078, 1.047, 14.426], [0.922, 3.14, 14.97], [7.167, 1.038, 14.986], [0.91, 7.308, 14.989], [7.171, 5.216, 14.985], [5.086, 3.136, 14.985], [2.991, 1.045, 14.985], [5.087, 7.314, 14.987], [2.986, 5.211, 14.969], [0.907, 1.048, 16.492], [7.173, 7.305, 16.496], [0.909, 5.219, 16.488], [7.176, 3.13, 16.492], [5.081, 1.047, 16.496], [2.997, 7.304, 16.492], [5.08, 5.222, 16.492], [2.997, 3.133, 16.488], [0.909, 3.132, 17.049], [7.171, 1.043, 17.055], [0.908, 7.306, 17.053], [7.172, 5.218, 17.052], [5.084, 3.132, 17.052], [2.994, 1.044, 17.053], [5.083, 7.308, 17.055], [2.995, 5.218, 17.048], [8.218, 2.089, 18.05], [6.127, -0.002, 18.051], [8.218, 6.262, 18.05], [6.128, 4.174, 18.049], [4.04, 2.09, 18.05], [1.952, -0.002, 18.05], [4.04, 6.263, 18.05], [1.952, 4.174, 18.048], [8.216, 4.179, 18.609], [6.132, 2.086, 18.61], [8.215, 0.004, 18.61], [6.132, 6.26, 18.61], [4.038, 4.18, 18.609], [1.956, 2.086, 18.609], [4.038, 0.004, 18.61], [1.957, 6.26, 18.609], [8.228, 2.098, 20.121], [6.12, -0.01, 20.121], [8.226, 6.274, 20.12], [6.12, 4.167, 20.119], [4.05, 2.099, 20.12], [1.944, -0.008, 20.119], [4.052, 6.273, 20.121], [1.945, 4.165, 20.12]]}, "structure_relaxed_in_r2scan": {"lattice_angstrom": [[8.351, 0.0, 0.0], [0.0, 8.351, 0.0], [2.985, 3.12, 37.862]], "species": ["B", "B", "B", "B", "B", "B", "B", "B", "B", "B", "B", "B", "B", "B", "B", "B", "Ni", "Ni", "Ni", "Ni", "Ni", "Ni", "Ni", "Ni", "Ni", "Ni", "Ni", "Ni", "Ni", "Ni", "Ni", "Ni", "As", "As", "As", "As", "Ga", "Ga", "Ga", "Ga", "Sb", "Sb", "Sb", "Sb", "Ga", "Ga", "Ga", "Ga", "As", "As", "As", "As", "Ga", "Ga", "Ga", "Ga", "Sb", "Sb", "Sb", "Sb", "Ga", "Ga", "Ga", "Ga", "As", "As", "As", "As", "Ga", "Ga", "Ga", "Ga", "Sb", "Sb", "Sb", "Sb", "Ga", "Ga", "Ga", "Ga", "As", "As", "As", "As", "Ga", "Ga", "Ga", "Ga", "Sb", "Sb", "Sb", "Sb", "Sb", "Ga", "Ga", "Ga", "Ga", "As", "As", "Ga", "Ni", "Ni", "Ni", "Ni", "Ni", "Ni", "Ni", "Ni", "Ni", "Ni", "Ni", "Ni", "Ni", "Ni", "Ni", "Ni", "B", "B", "B", "B", "B", "B", "B", "B", "B", "B", "B", "B", "B", "B", "B", "B", "Ni", "Ni", "Ni", "Ni", "Ni", "Ni", "Ni", "Ni", "Ni", "Ni", "Ni", "Ni", "Ni", "Ni", "Ni", "Ni", "B", "B", "B", "B", "B", "B", "B", "B", "B", "B", "B", "B", "B", "B", "B", "B", "Ni", "Ni", "Ni", "Ni", "Ni", "Ni", "Ni", "Ni", "Ni", "Ni", "Ni", "Ni", "Ni", "Ni", "Ni", "Ni"], "cartesian_positions_angstrom": [[7.317, 3.14, -17.138], [3.14, 3.14, -17.135], [7.315, 7.316, -17.135], [3.141, 7.315, -17.138], [5.222, 5.234, -17.138], [5.225, 1.055, -17.135], [1.046, 1.059, -17.138], [1.049, 5.23, -17.134], [2.094, 6.274, -16.141], [6.268, 2.1, -16.14], [0.007, 0.01, -16.134], [4.183, 4.185, -16.134], [4.183, 0.008, -16.132], [0.008, 4.184, -16.132], [2.092, 2.1, -16.125], [6.268, 6.276, -16.123], [8.352, 6.269, -15.648], [4.177, 2.092, -15.648], [0.007, 2.1, -15.646], [4.184, 6.275, -15.646], [6.273, 4.195, -15.623], [2.096, 0.019, -15.624], [2.095, 4.181, -15.6], [6.27, 0.005, -15.6], [6.263, 2.122, -14.126], [2.088, 6.297, -14.126], [0.028, 0.004, -14.106], [4.205, 4.178, -14.106], [-0.007, 4.182, -14.1], [4.168, 0.004, -14.1], [6.266, 6.262, -14.076], [2.09, 2.085, -14.077], [6.274, 0.012, -12.93], [2.099, 4.188, -12.932], [2.099, 0.02, -12.872], [6.274, 4.196, -12.872], [4.165, 6.264, -12.848], [8.34, 2.089, -12.849], [4.19, 2.095, -12.845], [0.014, 6.273, -12.844], [7.724, 2.084, -10.201], [3.549, 6.26, -10.2], [0.627, 6.261, -10.198], [4.802, 2.085, -10.199], [4.176, 8.348, -8.68], [0.001, 8.35, -8.68], [4.176, 4.174, -8.68], [8.351, 4.172, -8.68], [6.264, 8.276, -7.286], [6.264, 4.249, -7.285], [2.088, 0.074, -7.285], [2.088, 4.1, -7.285], [6.264, 6.263, -5.865], [6.264, 2.087, -5.948], [2.088, 6.263, -5.948], [2.088, 2.087, -5.865], [8.351, 6.264, -4.326], [0.0, 2.088, -4.326], [4.176, 6.264, -4.326], [4.176, 2.088, -4.326], [0.0, 0.0, -2.748], [0.0, 4.176, -2.748], [4.176, 0.0, -2.748], [4.176, 4.176, -2.748], [6.264, 8.351, -1.374], [6.264, 4.176, -1.374], [2.088, 0.0, -1.374], [2.088, 4.176, -1.374], [6.264, 6.264, 0.0], [6.264, 2.088, 0.0], [2.088, 6.264, 0.0], [2.088, 2.088, 0.0], [8.351, 6.264, 1.579], [0.0, 2.088, 1.579], [4.176, 6.264, 1.579], [4.176, 2.088, 1.579], [0.0, 0.0, 3.158], [0.0, 4.176, 3.158], [4.176, 0.0, 3.158], [4.176, 4.176, 3.158], [6.264, 8.351, 4.531], [6.264, 4.176, 4.531], [2.088, 0.0, 4.531], [2.088, 4.176, 4.531], [6.3, 6.259, 5.929], [6.307, 2.094, 5.927], [2.114, 6.266, 5.933], [2.1, 2.088, 5.934], [8.378, 5.638, 7.467], [8.374, 2.706, 7.482], [4.213, 1.482, 7.445], [4.212, 6.864, 7.462], [1.847, 0.0, 9.695], [8.198, 6.254, 10.119], [8.208, 2.103, 10.158], [4.099, 6.302, 10.157], [4.096, 2.038, 10.124], [6.084, 4.182, 9.95], [1.927, 4.17, 10.292], [6.067, -0.004, 10.485], [4.117, 4.153, 11.338], [8.253, -0.015, 11.38], [1.999, 2.003, 11.375], [1.966, 6.339, 11.368], [6.17, 6.121, 11.4], [6.138, 2.231, 11.391], [8.083, 4.194, 11.392], [3.852, 8.359, 11.411], [1.947, 4.174, 12.854], [6.11, 0.002, 12.909], [4.047, 6.262, 12.914], [4.052, 2.076, 12.924], [8.216, 2.078, 12.912], [8.218, 6.273, 12.927], [6.109, 4.174, 12.979], [1.917, -0.002, 12.965], [1.959, 6.264, 13.401], [1.949, 2.081, 13.405], [8.2, 0.007, 13.419], [4.032, 4.18, 13.398], [8.204, 4.171, 13.414], [6.121, 6.258, 13.433], [6.134, 2.086, 13.428], [4.018, -0.006, 13.424], [2.992, 3.13, 14.415], [0.906, 5.218, 14.417], [2.993, 7.295, 14.438], [7.181, 3.121, 14.438], [7.164, 7.307, 14.437], [5.063, 5.226, 14.441], [0.892, 1.057, 14.438], [5.075, 1.041, 14.437], [0.92, 3.148, 14.998], [7.16, 1.036, 15.019], [0.9, 7.305, 15.01], [7.167, 5.217, 15.015], [5.075, 3.129, 15.01], [2.988, 1.042, 15.013], [5.082, 7.314, 15.018], [2.978, 5.205, 14.999], [0.902, 1.046, 16.509], [7.168, 7.305, 16.509], [0.906, 5.219, 16.506], [7.171, 3.129, 16.513], [5.076, 1.043, 16.509], [2.987, 7.302, 16.512], [5.074, 5.218, 16.51], [2.991, 3.132, 16.505], [0.906, 3.133, 17.082], [7.167, 1.042, 17.088], [0.901, 7.307, 17.086], [7.167, 5.218, 17.087], [5.078, 3.131, 17.087], [2.99, 1.044, 17.088], [5.078, 7.306, 17.087], [2.99, 5.216, 17.082], [8.213, 2.087, 18.071], [6.123, -0.002, 18.072], [8.211, 6.262, 18.071], [6.122, 4.174, 18.069], [4.033, 2.089, 18.071], [1.945, 0.0, 18.07], [4.034, 6.262, 18.072], [1.948, 4.174, 18.07], [8.21, 4.173, 18.643], [6.126, 2.085, 18.644], [8.21, 0.004, 18.646], [6.123, 6.259, 18.646], [4.033, 4.18, 18.645], [1.947, 2.085, 18.645], [4.033, -0.001, 18.645], [1.951, 6.26, 18.642], [8.226, 2.1, 20.149], [6.109, -0.017, 20.147], [8.224, 6.276, 20.145], [6.111, 4.163, 20.148], [4.048, 2.101, 20.146], [1.935, -0.012, 20.148], [4.049, 6.275, 20.148], [1.933, 4.159, 20.147]]}}, {"contact_face": "(110)", "contact_strains_percent": [0.1, -0.4], "area_angstrom2": 69.7, "formula": "As14B48Ga34Ni61Sb15", "electron_barrier_eV": 0.2, "hole_barrier_eV": 0.21, "interface_energy_J_per_m2": 0.71, "k_mesh": [4, 2, 1], "largest_force_eV_per_angstrom": 0.087, "relaxation_settled": true, "thickest_mixed_layer_angstrom": 0.8, "contact_atoms": 109, "contact_atoms_over_3.6_angstrom_from_the_semiconductors": 68, "structure_from_the_learned_potential": {"lattice_angstrom": [[4.176, 4.176, 0.0], [-8.351, 8.351, 0.0], [0.911, -1.749, 35.363]], "species": ["Ni", "Ni", "Ni", "Ni", "Ni", "Ni", "B", "B", "B", "B", "B", "B", "B", "B", "B", "B", "B", "B", "Ni", "Ni", "Ni", "Ni", "Ni", "Ni", "Ni", "Ni", "Ni", "Ni", "Ni", "Ni", "Ga", "Ga", "Sb", "Ga", "Ga", "Sb", "Ni", "Sb", "Ga", "Ga", "Ga", "Ga", "As", "As", "As", "As", "Ga", "Ga", "Ga", "Ga", "Sb", "Sb", "Sb", "Sb", "Ga", "Ga", "Ga", "Ga", "As", "As", "As", "As", "Ga", "Ga", "Ga", "Ga", "Sb", "Sb", "Sb", "Sb", "Ga", "Ga", "Ga", "Ga", "As", "As", "As", "As", "Ga", "Ga", "Ga", "Ga", "Sb", "Sb", "Sb", "Sb", "Ga", "Ga", "Ga", "Ga", "Ga", "Ga", "As", "As", "Ni", "Ni", "Ni", "Ni", "Ni", "Ni", "Ni", "Ni", "Ni", "Ni", "Ni", "Ni", "B", "B", "B", "B", "B", "B", "B", "B", "B", "B", "B", "B", "Ni", "Ni", "Ni", "Ni", "Ni", "Ni", "Ni", "Ni", "Ni", "Ni", "Ni", "Ni", "B", "B", "B", "B", "B", "B", "B", "B", "B", "B", "B", "B", "Ni", "Ni", "Ni", "Ni", "Ni", "Ni", "Ni", "Ni", "Ni", "Ni", "Ni", "Ni", "B", "B", "B", "B", "B", "B", "B", "B", "B", "B", "B", "B", "Ni", "Ni", "Ni", "Ni", "Ni", "Ni"], "cartesian_positions_angstrom": [[-0.364, 8.425, -15.07], [-2.437, 6.346, -15.066], [0.346, 3.574, -15.036], [-3.153, 11.229, -15.038], [-5.235, 9.142, -15.037], [2.418, 5.636, -15.027], [-1.776, 9.859, -14.293], [-3.863, 7.765, -14.278], [-1.072, 4.981, -14.248], [1.024, 7.04, -14.244], [1.702, 2.202, -14.212], [3.785, 4.289, -14.174], [-1.425, 3.237, -13.908], [-4.21, 6.026, -13.898], [-2.112, 8.112, -13.889], [-4.912, 10.91, -13.83], [-7.006, 8.806, -13.798], [0.664, 5.314, -13.793], [-2.84, 4.619, -13.246], [-3.506, 9.507, -13.211], [-0.025, 1.869, -13.184], [-5.612, 7.429, -13.192], [-0.697, 6.733, -13.176], [2.018, 3.946, -13.126], [-3.116, 7.033, -12.534], [-1.048, 9.142, -12.518], [-5.926, 9.846, -12.434], [-0.48, 4.237, -12.415], [1.788, 6.427, -12.394], [-3.864, 11.916, -12.374], [-4.506, 8.388, -11.117], [-3.704, 3.742, -11.045], [-2.41, 10.408, -10.834], [-0.469, 2.111, -10.814], [1.206, 4.771, -10.79], [-1.581, 5.979, -10.76], [-4.097, 6.096, -10.34], [-5.332, 11.071, -10.318], [0.044, 3.868, -8.694], [-0.068, 0.546, -8.684], [-4.133, 7.768, -8.63], [-4.159, 4.562, -8.576], [-2.086, 8.324, -7.308], [-6.258, 8.367, -7.398], [2.09, 4.226, -7.222], [-2.067, 4.147, -7.299], [-2.062, 6.249, -5.914], [-6.302, 6.282, -5.95], [-6.232, 10.431, -5.931], [2.068, 6.286, -5.875], [0.0, 6.264, -4.326], [-4.176, 6.264, -4.326], [-4.176, 10.439, -4.326], [0.0, 2.088, -4.326], [-4.176, 4.176, -2.748], [-4.176, 8.351, -2.748], [0.0, 0.0, -2.748], [0.0, 4.176, -2.748], [-2.088, 8.351, -1.374], [-6.264, 8.351, -1.374], [2.088, 4.176, -1.374], [-2.088, 4.176, -1.374], [-2.088, 6.264, 0.0], [-6.264, 6.264, 0.0], [-6.264, 10.439, 0.0], [2.088, 6.264, 0.0], [0.0, 6.264, 1.579], [-4.176, 6.264, 1.579], [-4.176, 10.439, 1.579], [0.0, 2.088, 1.579], [-4.176, 4.176, 3.158], [-4.176, 8.351, 3.158], [0.0, 0.0, 3.158], [0.0, 4.176, 3.158], [-2.088, 8.351, 4.531], [-6.264, 8.351, 4.531], [2.088, 4.176, 4.531], [-2.088, 4.176, 4.531], [-2.088, 6.267, 5.873], [-6.31, 6.254, 5.901], [-6.324, 10.45, 6.009], [2.101, 6.281, 5.95], [-4.151, 5.723, 7.388], [-0.03, 6.989, 7.435], [-4.169, 9.884, 7.462], [-0.097, 2.468, 7.628], [-4.089, 11.502, 9.493], [-1.215, 4.106, 9.686], [-2.937, 5.977, 9.796], [-3.822, 8.76, 10.109], [-0.152, 6.759, 10.126], [-0.264, 1.439, 10.134], [-5.714, 6.896, 10.199], [1.789, 3.413, 10.223], [-2.272, 7.544, 11.461], [-7.241, 8.231, 11.506], [0.422, 4.798, 11.494], [-5.194, 10.342, 11.525], [-1.767, 2.669, 11.549], [-4.535, 5.442, 11.564], [-2.047, 5.096, 12.276], [-2.751, 9.945, 12.252], [-4.793, 7.886, 12.286], [0.742, 2.306, 12.256], [2.845, 4.407, 12.29], [0.074, 7.192, 12.391], [-3.419, 6.497, 12.919], [-0.658, 3.719, 12.914], [-6.218, 9.277, 12.95], [-4.128, 11.362, 12.946], [-1.357, 8.582, 12.981], [1.438, 5.791, 12.998], [-6.571, 7.539, 13.332], [-4.486, 9.635, 13.34], [-1.704, 6.843, 13.334], [-1.003, 1.984, 13.341], [-3.776, 4.769, 13.348], [1.076, 4.063, 13.346], [0.366, 0.605, 14.124], [-3.122, 8.258, 14.132], [-5.198, 6.171, 14.14], [2.456, 2.686, 14.14], [-0.338, 5.457, 14.157], [-2.392, 3.398, 14.161], [-5.557, 8.606, 14.899], [-2.768, 5.836, 14.911], [0.025, 3.037, 14.898], [-3.462, 10.704, 14.902], [-0.683, 7.915, 14.911], [2.108, 5.125, 14.914], [-4.183, 7.241, 15.688], [-1.392, 4.452, 15.694], [1.389, 1.668, 15.687], [-2.095, 9.329, 15.685], [0.696, 6.539, 15.688], [3.479, 3.755, 15.691], [-2.481, 7.63, 16.062], [0.31, 4.838, 16.069], [-5.261, 10.406, 16.065], [-4.569, 5.538, 16.063], [-1.778, 2.75, 16.07], [-7.35, 8.321, 16.062], [-1.107, 6.261, 16.836], [1.679, 3.468, 16.838], [-3.896, 9.043, 16.838], [-3.199, 4.169, 16.833], [-0.409, 1.382, 16.839], [-5.982, 6.955, 16.837], [-6.324, 9.383, 17.632], [-3.543, 6.607, 17.618], [-0.751, 3.814, 17.62], [-4.233, 11.474, 17.633], [-1.458, 8.696, 17.622], [1.335, 5.899, 17.622], [-4.964, 8.022, 18.406], [-2.172, 5.233, 18.38], [0.615, 2.444, 18.399], [-2.873, 10.112, 18.404], [-0.085, 7.321, 18.383], [2.704, 4.531, 18.401], [-3.262, 8.41, 18.776], [-0.47, 5.617, 18.762], [2.316, 2.832, 18.776], [-5.352, 6.326, 18.778], [-2.559, 3.531, 18.759], [0.231, 0.74, 18.781], [-1.887, 7.036, 19.541], [0.907, 4.24, 19.561], [-4.663, 9.817, 19.576], [-3.971, 4.95, 19.536], [-1.18, 2.151, 19.537], [-6.757, 7.728, 19.59]]}, "structure_relaxed_in_r2scan": {"lattice_angstrom": [[4.176, 4.176, 0.0], [-8.351, 8.351, 0.0], [0.932, -1.768, 35.368]], "species": ["Ni", "Ni", "Ni", "Ni", "Ni", "Ni", "B", "B", "B", "B", "B", "B", "B", "B", "B", "B", "B", "B", "Ni", "Ni", "Ni", "Ni", "Ni", "Ni", "Ni", "Ni", "Ni", "Ni", "Ni", "Ni", "Ga", "Ga", "Sb", "Ga", "Ga", "Sb", "Ni", "Sb", "Ga", "Ga", "Ga", "Ga", "As", "As", "As", "As", "Ga", "Ga", "Ga", "Ga", "Sb", "Sb", "Sb", "Sb", "Ga", "Ga", "Ga", "Ga", "As", "As", "As", "As", "Ga", "Ga", "Ga", "Ga", "Sb", "Sb", "Sb", "Sb", "Ga", "Ga", "Ga", "Ga", "As", "As", "As", "As", "Ga", "Ga", "Ga", "Ga", "Sb", "Sb", "Sb", "Sb", "Ga", "Ga", "Ga", "Ga", "Ga", "Ga", "As", "As", "Ni", "Ni", "Ni", "Ni", "Ni", "Ni", "Ni", "Ni", "Ni", "Ni", "Ni", "Ni", "B", "B", "B", "B", "B", "B", "B", "B", "B", "B", "B", "B", "Ni", "Ni", "Ni", "Ni", "Ni", "Ni", "Ni", "Ni", "Ni", "Ni", "Ni", "Ni", "B", "B", "B", "B", "B", "B", "B", "B", "B", "B", "B", "B", "Ni", "Ni", "Ni", "Ni", "Ni", "Ni", "Ni", "Ni", "Ni", "Ni", "Ni", "Ni", "B", "B", "B", "B", "B", "B", "B", "B", "B", "B", "B", "B", "Ni", "Ni", "Ni", "Ni", "Ni", "Ni"], "cartesian_positions_angstrom": [[-0.357, 8.418, -15.055], [-2.44, 6.328, -15.053], [0.348, 3.569, -15.029], [-3.156, 11.22, -15.029], [-5.234, 9.137, -15.029], [2.411, 5.625, -15.014], [-1.781, 9.852, -14.29], [-3.86, 7.756, -14.289], [-1.077, 4.961, -14.251], [1.024, 7.035, -14.237], [1.694, 2.192, -14.225], [3.78, 4.281, -14.188], [-1.437, 3.238, -13.894], [-4.219, 6.024, -13.909], [-2.121, 8.113, -13.892], [-4.931, 10.907, -13.847], [-7.019, 8.806, -13.827], [0.653, 5.305, -13.813], [-2.849, 4.621, -13.227], [-3.52, 9.501, -13.198], [-0.032, 1.86, -13.185], [-5.606, 7.424, -13.201], [-0.708, 6.721, -13.188], [2.008, 3.932, -13.112], [-3.128, 7.029, -12.52], [-1.06, 9.147, -12.5], [-5.949, 9.823, -12.436], [-0.478, 4.238, -12.401], [1.77, 6.403, -12.378], [-3.858, 11.889, -12.398], [-4.511, 8.392, -11.118], [-3.727, 3.732, -11.052], [-2.419, 10.434, -10.835], [-0.399, 2.14, -10.811], [1.188, 4.808, -10.743], [-1.578, 5.992, -10.765], [-4.095, 6.079, -10.34], [-5.366, 11.084, -10.36], [0.102, 3.997, -8.636], [-0.107, 0.492, -8.729], [-4.139, 7.706, -8.613], [-4.163, 4.599, -8.562], [-2.092, 8.321, -7.304], [-6.282, 8.38, -7.414], [2.113, 4.219, -7.157], [-2.052, 4.133, -7.309], [-2.062, 6.245, -5.914], [-6.301, 6.29, -5.952], [-6.236, 10.408, -5.911], [2.076, 6.295, -5.855], [0.0, 6.264, -4.326], [-4.176, 6.264, -4.326], [-4.176, 10.439, -4.326], [0.0, 2.088, -4.326], [-4.176, 4.176, -2.748], [-4.176, 8.351, -2.748], [0.0, 0.0, -2.748], [0.0, 4.176, -2.748], [-2.088, 8.351, -1.374], [-6.264, 8.351, -1.374], [2.088, 4.176, -1.374], [-2.088, 4.176, -1.374], [-2.088, 6.264, 0.0], [-6.264, 6.264, 0.0], [-6.264, 10.439, 0.0], [2.088, 6.264, 0.0], [0.0, 6.264, 1.579], [-4.176, 6.264, 1.579], [-4.176, 10.439, 1.579], [0.0, 2.088, 1.579], [-4.176, 4.176, 3.158], [-4.176, 8.351, 3.158], [0.0, 0.0, 3.158], [0.0, 4.176, 3.158], [-2.088, 8.351, 4.531], [-6.264, 8.351, 4.531], [2.088, 4.176, 4.531], [-2.088, 4.176, 4.531], [-2.069, 6.276, 5.884], [-6.302, 6.259, 5.895], [-6.309, 10.46, 6.0], [2.121, 6.278, 5.962], [-4.146, 5.702, 7.373], [-0.006, 6.986, 7.45], [-4.158, 9.889, 7.452], [-0.058, 2.55, 7.614], [-4.067, 11.48, 9.497], [-1.225, 4.097, 9.695], [-2.967, 5.963, 9.779], [-3.842, 8.754, 10.084], [-0.263, 6.708, 10.107], [-0.274, 1.403, 10.058], [-5.713, 6.889, 10.173], [1.828, 3.462, 10.184], [-2.336, 7.538, 11.484], [-7.275, 8.237, 11.522], [0.391, 4.777, 11.506], [-5.21, 10.344, 11.513], [-1.73, 2.649, 11.532], [-4.528, 5.456, 11.565], [-2.046, 5.096, 12.268], [-2.764, 9.958, 12.244], [-4.811, 7.883, 12.296], [0.723, 2.322, 12.242], [2.81, 4.404, 12.295], [0.064, 7.186, 12.361], [-3.427, 6.482, 12.95], [-0.672, 3.711, 12.949], [-6.229, 9.275, 12.95], [-4.14, 11.356, 12.957], [-1.355, 8.575, 12.962], [1.426, 5.799, 12.99], [-6.584, 7.538, 13.337], [-4.505, 9.637, 13.339], [-1.709, 6.84, 13.33], [-1.02, 1.982, 13.354], [-3.788, 4.762, 13.34], [1.06, 4.07, 13.355], [0.358, 0.612, 14.114], [-3.124, 8.268, 14.124], [-5.227, 6.166, 14.131], [2.429, 2.687, 14.131], [-0.355, 5.463, 14.149], [-2.42, 3.401, 14.153], [-5.554, 8.595, 14.898], [-2.773, 5.825, 14.91], [0.013, 3.028, 14.909], [-3.473, 10.688, 14.907], [-0.684, 7.9, 14.905], [2.112, 5.114, 14.915], [-4.185, 7.233, 15.682], [-1.398, 4.448, 15.697], [1.384, 1.658, 15.689], [-2.095, 9.32, 15.689], [0.69, 6.535, 15.691], [3.475, 3.751, 15.691], [-2.486, 7.626, 16.06], [0.301, 4.837, 16.068], [-5.269, 10.402, 16.055], [-4.574, 5.535, 16.058], [-1.79, 2.748, 16.065], [-7.359, 8.318, 16.058], [-1.112, 6.259, 16.833], [1.67, 3.462, 16.83], [-3.908, 9.037, 16.831], [-3.203, 4.168, 16.834], [-0.42, 1.379, 16.84], [-5.986, 6.956, 16.831], [-6.316, 9.364, 17.638], [-3.532, 6.589, 17.624], [-0.745, 3.794, 17.629], [-4.225, 11.454, 17.634], [-1.447, 8.675, 17.627], [1.34, 5.878, 17.629], [-4.948, 8.0, 18.41], [-2.162, 5.219, 18.395], [0.625, 2.428, 18.41], [-2.861, 10.091, 18.406], [-0.074, 7.301, 18.394], [2.711, 4.51, 18.41], [-3.252, 8.397, 18.773], [-0.464, 5.604, 18.771], [2.323, 2.818, 18.776], [-5.342, 6.308, 18.775], [-2.55, 3.515, 18.767], [0.233, 0.726, 18.786], [-1.885, 7.03, 19.547], [0.908, 4.23, 19.559], [-4.657, 9.803, 19.567], [-3.971, 4.938, 19.531], [-1.184, 2.136, 19.54], [-6.756, 7.718, 19.573]]}}, {"contact_face": "(010)", "contact_strains_percent": [1.2, -0.4], "area_angstrom2": 87.2, "formula": "As20B60Ga46Ni80Sb21", "electron_barrier_eV": 0.19, "hole_barrier_eV": 0.22, "interface_energy_J_per_m2": 1.11, "rough_electron_barriers_at_the_semiconductors_upper_and_lower_faces_from_the_field_in_its_middle_eV": [0.25, 0.13], "k_mesh": [4, 4, 1], "largest_force_eV_per_angstrom": 0.051, "relaxation_settled": true, "thickest_mixed_layer_angstrom": 0.0, "contact_atoms": 140, "contact_atoms_over_3.6_angstrom_from_the_semiconductors": 94, "structure_from_the_learned_potential": {"lattice_angstrom": [[4.176, 8.351, 0.0], [-8.351, 4.176, 0.0], [-1.327, -2.649, 37.812]], "species": ["B", "B", "B", "B", "B", "B", "B", "B", "B", "B", "B", "B", "B", "B", "B", "B", "B", "B", "B", "B", "Ni", "Ni", "Ni", "Ni", "Ni", "Ni", "Ni", "Ni", "Ni", "Ni", "Ni", "Ni", "Ni", "Ni", "Ni", "Ni", "Ni", "Ni", "Ni", "Ni", "Ga", "Ga", "Ga", "Ga", "Ga", "Ga", "Sb", "Sb", "Sb", "Sb", "Sb", "Ga", "Ga", "Ga", "Ga", "Ga", "As", "As", "As", "As", "As", "Ga", "Ga", "Ga", "Ga", "Ga", "Sb", "Sb", "Sb", "Sb", "Sb", "Ga", "Ga", "Ga", "Ga", "Ga", "As", "As", "As", "As", "As", "Ga", "Ga", "Ga", "Ga", "Ga", "Sb", "Sb", "Sb", "Sb", "Sb", "Ga", "Ga", "Ga", "Ga", "Ga", "As", "As", "As", "As", "As", "Ga", "Ga", "Ga", "Ga", "Ga", "Sb", "Sb", "Sb", "Sb", "Sb", "Ga", "Ga", "Ga", "Ga", "Ga", "As", "Sb", "As", "Ga", "As", "Ga", "As", "As", "Ga", "Ga", "Ga", "Ni", "Ni", "Ni", "Ni", "Ni", "Ni", "Ni", "Ni", "Ni", "Ni", "Ni", "Ni", "Ni", "Ni", "Ni", "Ni", "Ni", "Ni", "Ni", "Ni", "B", "B", "B", "B", "B", "B", "B", "B", "B", "B", "B", "B", "B", "B", "B", "B", "B", "B", "B", "B", "Ni", "Ni", "Ni", "Ni", "Ni", "Ni", "Ni", "Ni", "Ni", "Ni", "Ni", "Ni", "Ni", "Ni", "Ni", "Ni", "Ni", "Ni", "Ni", "Ni", "B", "B", "B", "B", "B", "B", "B", "B", "B", "B", "B", "B", "B", "B", "B", "B", "B", "B", "B", "B", "Ni", "Ni", "Ni", "Ni", "Ni", "Ni", "Ni", "Ni", "Ni", "Ni", "Ni", "Ni", "Ni", "Ni", "Ni", "Ni", "Ni", "Ni", "Ni", "Ni"], "cartesian_positions_angstrom": [[-2.19, 7.011, -15.698], [-5.134, 7.42, -15.687], [-0.117, 0.744, -15.679], [-2.601, 4.087, -15.68], [-4.706, 10.334, -15.679], [-5.547, 4.499, -15.676], [-1.772, 9.945, -15.673], [0.741, 6.6, -15.674], [0.317, 3.678, -15.677], [1.155, 9.512, -15.658], [-4.074, 4.287, -14.686], [-3.659, 7.21, -14.693], [-0.3, 9.743, -14.657], [-0.727, 6.8, -14.672], [-3.248, 10.126, -14.665], [-7.022, 4.723, -14.659], [-1.13, 3.908, -14.645], [-1.563, 0.932, -14.632], [2.204, 6.38, -14.632], [1.758, 3.456, -14.624], [-2.394, 5.555, -14.207], [3.851, 7.614, -14.192], [-1.964, 8.48, -14.184], [0.57, 5.149, -14.184], [0.072, 2.23, -14.187], [-5.376, 5.963, -14.173], [-4.936, 8.84, -14.177], [-2.726, 2.625, -14.146], [0.936, 8.032, -14.13], [-5.778, 3.063, -14.13], [-3.992, 4.289, -12.709], [-0.237, 9.816, -12.675], [-3.638, 7.17, -12.69], [-0.746, 6.713, -12.657], [-3.367, 10.113, -12.646], [-7.194, 4.767, -12.632], [-1.035, 3.983, -12.589], [-1.516, 0.831, -12.582], [2.276, 6.374, -12.579], [1.683, 3.488, -12.537], [-1.894, 8.504, -11.69], [-5.375, 5.865, -11.652], [-5.905, 3.1, -11.584], [-2.661, 2.622, -11.547], [0.91, 8.101, -11.296], [-4.474, 11.727, -11.154], [-2.5, 5.586, -11.032], [0.58, 5.298, -11.026], [-4.704, 8.731, -10.977], [0.044, 2.127, -10.859], [-4.353, 2.554, -9.574], [0.126, 8.329, -8.825], [-4.204, 12.399, -8.748], [0.036, 4.042, -8.644], [-4.184, 4.992, -8.461], [-4.22, 7.567, -8.492], [-6.341, 4.242, -7.293], [2.089, 4.14, -7.262], [2.12, 8.379, -7.312], [-2.052, 4.236, -7.277], [-2.043, 8.294, -7.423], [-2.094, 10.422, -5.969], [-6.307, 6.266, -5.862], [2.096, 6.295, -5.911], [-2.084, 2.109, -5.908], [-2.046, 6.313, -5.902], [-4.176, 2.088, -4.326], [-4.176, 6.264, -4.326], [-4.176, 10.439, -4.326], [0.0, 2.088, -4.326], [0.0, 6.264, -4.326], [-4.176, 4.176, -2.748], [-4.176, 8.351, -2.748], [0.0, 0.0, -2.748], [0.0, 4.176, -2.748], [0.0, 8.351, -2.748], [-6.264, 4.176, -1.374], [2.088, 4.176, -1.374], [2.088, 8.351, -1.374], [-2.088, 4.176, -1.374], [-2.088, 8.351, -1.374], [-2.088, 10.439, 0.0], [-6.264, 6.264, 0.0], [2.088, 6.264, 0.0], [-2.088, 2.088, 0.0], [-2.088, 6.264, 0.0], [-4.176, 2.088, 1.579], [-4.176, 6.264, 1.579], [-4.176, 10.439, 1.579], [0.0, 2.088, 1.579], [0.0, 6.264, 1.579], [-4.176, 4.176, 3.158], [-4.176, 8.351, 3.158], [0.0, 0.0, 3.158], [0.0, 4.176, 3.158], [0.0, 8.351, 3.158], [-6.264, 4.176, 4.531], [2.088, 4.176, 4.531], [2.088, 8.351, 4.531], [-2.088, 4.176, 4.531], [-2.088, 8.351, 4.531], [-2.088, 10.415, 5.905], [-6.246, 6.244, 5.894], [2.086, 6.297, 5.869], [-2.069, 2.084, 5.962], [-2.118, 6.274, 5.921], [-4.213, 6.354, 7.527], [-4.214, 10.38, 7.487], [0.018, 6.291, 7.485], [-0.027, 10.368, 7.557], [0.08, 2.072, 7.597], [-4.182, 4.178, 9.026], [0.622, 4.268, 9.056], [-5.077, 8.408, 9.08], [-8.242, 4.074, 9.086], [-0.009, 8.298, 9.236], [-1.854, 4.181, 9.882], [-4.888, 6.08, 11.289], [1.555, 8.142, 11.368], [1.006, 5.132, 11.5], [-1.408, 8.358, 11.49], [-3.885, 11.973, 11.501], [-4.454, 9.114, 11.534], [-5.08, 3.091, 11.509], [-2.244, 2.723, 11.783], [-1.838, 5.663, 11.819], [0.659, 2.201, 11.906], [-2.592, 10.162, 12.677], [-3.232, 7.418, 12.748], [2.66, 6.522, 12.742], [-0.026, 6.937, 12.769], [0.224, 9.648, 12.74], [-5.993, 7.828, 12.85], [-1.124, 0.94, 12.828], [-6.316, 4.627, 12.842], [-3.663, 4.421, 12.893], [-0.51, 3.951, 12.953], [-3.92, 11.865, 14.312], [-1.871, 5.661, 14.315], [-5.167, 3.014, 14.365], [-2.301, 2.703, 14.34], [-1.446, 8.516, 14.341], [-4.348, 9.042, 14.342], [0.698, 2.22, 14.373], [1.085, 5.245, 14.383], [-4.805, 6.089, 14.384], [1.492, 8.112, 14.406], [-2.676, 10.208, 14.804], [-3.124, 7.309, 14.825], [2.744, 6.475, 14.833], [-0.18, 6.872, 14.844], [0.242, 9.762, 14.842], [-1.012, 1.02, 14.854], [-6.033, 7.732, 14.873], [-6.429, 4.754, 14.862], [-3.528, 4.38, 14.874], [-0.598, 3.95, 14.899], [-4.136, 10.439, 15.854], [-4.983, 4.566, 15.86], [-1.652, 7.086, 15.854], [-1.23, 9.972, 15.863], [0.866, 3.747, 15.878], [-2.065, 4.165, 15.868], [-4.562, 7.526, 15.865], [1.701, 9.584, 15.869], [-7.903, 4.966, 15.872], [1.283, 6.667, 15.887], [-2.896, 8.756, 16.422], [-2.478, 11.661, 16.423], [2.969, 7.909, 16.436], [0.021, 8.328, 16.437], [-6.238, 6.246, 16.452], [-0.806, 2.477, 16.429], [-3.722, 2.893, 16.435], [-5.806, 9.182, 16.438], [-0.403, 5.426, 16.434], [-3.302, 5.838, 16.428], [-4.561, 7.502, 17.941], [-4.143, 10.42, 17.94], [1.282, 6.662, 17.95], [-1.645, 7.083, 17.941], [-7.905, 4.986, 17.944], [1.702, 9.581, 17.944], [-1.226, 9.995, 17.938], [0.86, 3.743, 17.947], [-2.057, 4.158, 17.941], [-4.98, 4.57, 17.938], [-2.895, 8.749, 18.501], [-2.477, 11.667, 18.499], [2.952, 7.913, 18.506], [0.027, 8.328, 18.507], [-6.235, 6.243, 18.502], [-0.806, 2.485, 18.502], [-3.729, 2.9, 18.498], [-5.818, 9.167, 18.506], [-0.391, 5.41, 18.505], [-3.312, 5.829, 18.498], [-4.356, 8.958, 19.502], [-3.939, 11.878, 19.499], [1.49, 8.122, 19.504], [-1.434, 8.538, 19.502], [0.655, 2.275, 19.499], [-2.267, 2.694, 19.496], [-5.192, 3.107, 19.492], [1.071, 5.198, 19.505], [-1.851, 5.62, 19.5], [-4.772, 6.034, 19.494], [-2.686, 10.204, 20.058], [-6.444, 4.78, 20.055], [-1.013, 1.024, 20.061], [0.237, 9.791, 20.058], [-6.023, 7.704, 20.061], [-0.594, 3.948, 20.062], [-3.517, 4.364, 20.051], [2.743, 6.45, 20.064], [-0.18, 6.868, 20.067], [-3.098, 7.289, 20.061], [-4.348, 8.952, 21.573], [-3.942, 11.882, 21.565], [1.487, 8.121, 21.565], [-1.429, 8.535, 21.586], [0.66, 2.272, 21.563], [-2.259, 2.691, 21.563], [-5.204, 3.108, 21.558], [1.063, 5.196, 21.577], [-1.84, 5.617, 21.572], [-4.771, 6.031, 21.563]]}, "structure_relaxed_in_r2scan": {"lattice_angstrom": [[4.176, 8.351, 0.0], [-8.351, 4.176, 0.0], [-1.323, -2.64, 37.832]], "species": ["B", "B", "B", "B", "B", "B", "B", "B", "B", "B", "B", "B", "B", "B", "B", "B", "B", "B", "B", "B", "Ni", "Ni", "Ni", "Ni", "Ni", "Ni", "Ni", "Ni", "Ni", "Ni", "Ni", "Ni", "Ni", "Ni", "Ni", "Ni", "Ni", "Ni", "Ni", "Ni", "Ga", "Ga", "Ga", "Ga", "Ga", "Ga", "Sb", "Sb", "Sb", "Sb", "Sb", "Ga", "Ga", "Ga", "Ga", "Ga", "As", "As", "As", "As", "As", "Ga", "Ga", "Ga", "Ga", "Ga", "Sb", "Sb", "Sb", "Sb", "Sb", "Ga", "Ga", "Ga", "Ga", "Ga", "As", "As", "As", "As", "As", "Ga", "Ga", "Ga", "Ga", "Ga", "Sb", "Sb", "Sb", "Sb", "Sb", "Ga", "Ga", "Ga", "Ga", "Ga", "As", "As", "As", "As", "As", "Ga", "Ga", "Ga", "Ga", "Ga", "Sb", "Sb", "Sb", "Sb", "Sb", "Ga", "Ga", "Ga", "Ga", "Ga", "As", "Sb", "As", "Ga", "As", "Ga", "As", "As", "Ga", "Ga", "Ga", "Ni", "Ni", "Ni", "Ni", "Ni", "Ni", "Ni", "Ni", "Ni", "Ni", "Ni", "Ni", "Ni", "Ni", "Ni", "Ni", "Ni", "Ni", "Ni", "Ni", "B", "B", "B", "B", "B", "B", "B", "B", "B", "B", "B", "B", "B", "B", "B", "B", "B", "B", "B", "B", "Ni", "Ni", "Ni", "Ni", "Ni", "Ni", "Ni", "Ni", "Ni", "Ni", "Ni", "Ni", "Ni", "Ni", "Ni", "Ni", "Ni", "Ni", "Ni", "Ni", "B", "B", "B", "B", "B", "B", "B", "B", "B", "B", "B", "B", "B", "B", "B", "B", "B", "B", "B", "B", "Ni", "Ni", "Ni", "Ni", "Ni", "Ni", "Ni", "Ni", "Ni", "Ni", "Ni", "Ni", "Ni", "Ni", "Ni", "Ni", "Ni", "Ni", "Ni", "Ni"], "cartesian_positions_angstrom": [[-2.192, 7.004, -15.689], [-5.135, 7.416, -15.681], [-0.12, 0.744, -15.677], [-2.598, 4.085, -15.668], [-4.708, 10.33, -15.677], [-5.545, 4.492, -15.676], [-1.772, 9.942, -15.673], [0.743, 6.605, -15.671], [0.315, 3.673, -15.672], [1.156, 9.506, -15.653], [-4.07, 4.285, -14.69], [-3.665, 7.2, -14.697], [-0.299, 9.747, -14.665], [-0.728, 6.797, -14.677], [-3.252, 10.132, -14.679], [-7.029, 4.71, -14.674], [-1.125, 3.903, -14.641], [-1.564, 0.925, -14.637], [2.203, 6.378, -14.63], [1.756, 3.46, -14.626], [-2.386, 5.551, -14.19], [3.836, 7.613, -14.208], [-1.981, 8.481, -14.197], [0.573, 5.152, -14.194], [0.085, 2.224, -14.166], [-5.403, 5.955, -14.184], [-4.933, 8.843, -14.172], [-2.727, 2.619, -14.148], [0.938, 8.036, -14.132], [-5.773, 3.051, -14.145], [-3.996, 4.279, -12.708], [-0.232, 9.827, -12.669], [-3.671, 7.152, -12.694], [-0.736, 6.701, -12.656], [-3.396, 10.138, -12.654], [-7.212, 4.712, -12.641], [-1.023, 4.009, -12.575], [-1.51, 0.785, -12.576], [2.277, 6.387, -12.564], [1.701, 3.529, -12.515], [-1.923, 8.504, -11.757], [-5.4, 5.856, -11.701], [-5.906, 3.084, -11.584], [-2.636, 2.614, -11.58], [0.887, 8.092, -11.297], [-4.472, 11.732, -11.118], [-2.508, 5.601, -11.043], [0.574, 5.303, -11.004], [-4.715, 8.744, -10.993], [0.066, 2.15, -10.927], [-4.329, 2.57, -9.577], [0.172, 8.322, -8.83], [-4.19, 12.361, -8.726], [0.038, 4.051, -8.626], [-4.15, 5.025, -8.482], [-4.223, 7.605, -8.502], [-6.313, 4.238, -7.278], [2.093, 4.139, -7.233], [2.127, 8.377, -7.276], [-2.05, 4.241, -7.251], [-2.03, 8.298, -7.434], [-2.09, 10.413, -5.973], [-6.302, 6.258, -5.85], [2.093, 6.29, -5.9], [-2.084, 2.109, -5.901], [-2.046, 6.329, -5.9], [-4.176, 2.088, -4.326], [-4.176, 6.264, -4.326], [-4.176, 10.439, -4.326], [0.0, 2.088, -4.326], [0.0, 6.264, -4.326], [-4.176, 4.176, -2.748], [-4.176, 8.351, -2.748], [0.0, 0.0, -2.748], [0.0, 4.176, -2.748], [0.0, 8.351, -2.748], [-6.264, 4.176, -1.374], [2.088, 4.176, -1.374], [2.088, 8.351, -1.374], [-2.088, 4.176, -1.374], [-2.088, 8.351, -1.374], [-2.088, 10.439, 0.0], [-6.264, 6.264, 0.0], [2.088, 6.264, 0.0], [-2.088, 2.088, 0.0], [-2.088, 6.264, 0.0], [-4.176, 2.088, 1.579], [-4.176, 6.264, 1.579], [-4.176, 10.439, 1.579], [0.0, 2.088, 1.579], [0.0, 6.264, 1.579], [-4.176, 4.176, 3.158], [-4.176, 8.351, 3.158], [0.0, 0.0, 3.158], [0.0, 4.176, 3.158], [0.0, 8.351, 3.158], [-6.264, 4.176, 4.531], [2.088, 4.176, 4.531], [2.088, 8.351, 4.531], [-2.088, 4.176, 4.531], [-2.088, 8.351, 4.531], [-2.09, 10.407, 5.898], [-6.25, 6.249, 5.887], [2.071, 6.304, 5.872], [-2.08, 2.081, 5.967], [-2.111, 6.28, 5.925], [-4.218, 6.363, 7.506], [-4.214, 10.373, 7.461], [0.014, 6.302, 7.49], [-0.035, 10.397, 7.536], [0.082, 2.066, 7.581], [-4.253, 4.197, 9.027], [0.581, 4.261, 9.051], [-5.056, 8.416, 9.086], [-8.142, 4.054, 9.075], [-0.017, 8.329, 9.245], [-1.904, 4.178, 9.839], [-4.888, 6.073, 11.257], [1.547, 8.158, 11.375], [1.016, 5.101, 11.53], [-1.416, 8.365, 11.469], [-3.876, 11.973, 11.496], [-4.44, 9.117, 11.537], [-5.105, 3.095, 11.446], [-2.232, 2.708, 11.748], [-1.841, 5.662, 11.773], [0.668, 2.209, 11.921], [-2.587, 10.176, 12.667], [-3.21, 7.378, 12.743], [2.659, 6.529, 12.728], [-0.036, 6.93, 12.745], [0.204, 9.678, 12.716], [-5.97, 7.804, 12.851], [-1.106, 0.936, 12.822], [-6.308, 4.638, 12.831], [-3.662, 4.404, 12.868], [-0.535, 3.962, 12.949], [-3.91, 11.862, 14.307], [-1.871, 5.666, 14.306], [-5.168, 3.032, 14.379], [-2.306, 2.686, 14.324], [-1.45, 8.518, 14.347], [-4.333, 9.043, 14.329], [0.702, 2.238, 14.362], [1.087, 5.235, 14.361], [-4.793, 6.075, 14.371], [1.485, 8.119, 14.378], [-2.668, 10.212, 14.802], [-3.127, 7.305, 14.812], [2.744, 6.471, 14.818], [-0.175, 6.873, 14.832], [0.237, 9.764, 14.825], [-1.012, 1.02, 14.847], [-6.023, 7.728, 14.866], [-6.424, 4.754, 14.85], [-3.523, 4.379, 14.854], [-0.594, 3.946, 14.896], [-4.137, 10.441, 15.839], [-4.976, 4.568, 15.843], [-1.65, 7.086, 15.839], [-1.224, 9.973, 15.856], [0.869, 3.748, 15.856], [-2.065, 4.16, 15.84], [-4.558, 7.527, 15.845], [1.701, 9.584, 15.848], [-7.897, 4.968, 15.849], [1.285, 6.665, 15.857], [-2.895, 8.758, 16.432], [-2.48, 11.661, 16.434], [2.959, 7.91, 16.435], [0.032, 8.326, 16.442], [-6.236, 6.242, 16.451], [-0.805, 2.475, 16.432], [-3.716, 2.893, 16.439], [-5.811, 9.186, 16.439], [-0.396, 5.423, 16.432], [-3.3, 5.836, 16.432], [-4.564, 7.506, 17.925], [-4.143, 10.421, 17.924], [1.28, 6.666, 17.933], [-1.644, 7.084, 17.924], [-7.902, 4.988, 17.929], [1.701, 9.581, 17.93], [-1.22, 9.997, 17.928], [0.866, 3.743, 17.93], [-2.053, 4.159, 17.925], [-4.976, 4.57, 17.923], [-2.89, 8.75, 18.506], [-2.474, 11.669, 18.506], [2.955, 7.915, 18.504], [0.028, 8.332, 18.514], [-6.232, 6.243, 18.504], [-0.801, 2.487, 18.506], [-3.725, 2.904, 18.504], [-5.815, 9.171, 18.508], [-0.39, 5.411, 18.506], [-3.309, 5.83, 18.503], [-4.351, 8.96, 19.499], [-3.936, 11.881, 19.498], [1.493, 8.123, 19.504], [-1.43, 8.54, 19.504], [0.656, 2.279, 19.499], [-2.261, 2.697, 19.496], [-5.189, 3.111, 19.496], [1.073, 5.201, 19.5], [-1.85, 5.622, 19.5], [-4.768, 6.035, 19.494], [-2.688, 10.209, 20.078], [-6.445, 4.784, 20.076], [-1.011, 1.024, 20.082], [0.248, 9.795, 20.08], [-6.024, 7.704, 20.076], [-0.598, 3.95, 20.081], [-3.516, 4.367, 20.076], [2.74, 6.456, 20.081], [-0.177, 6.866, 20.084], [-3.097, 7.289, 20.08], [-4.346, 8.957, 21.565], [-3.94, 11.888, 21.566], [1.485, 8.125, 21.573], [-1.421, 8.542, 21.58], [0.663, 2.278, 21.564], [-2.26, 2.698, 21.566], [-5.195, 3.111, 21.565], [1.068, 5.194, 21.568], [-1.842, 5.624, 21.578], [-4.773, 6.034, 21.562]]}}], "notes_on_the_results": {"notes": ["at electron barriers under 0.19 eV the Fermi level is inside r²SCAN's own conduction band, whose electrons may hold the barrier up", "the search could add or remove atoms at the chemical potentials given, as if from a reservoir, and the interface energy includes what that gained; had the two crystals been their only source, with pure elements left over or the alloy's proportions shifted, the same cells would give 1.36 J/m², or less if those elements reacted in turn", "along (001) this ordered alloy is a stack of pure planes, and the search tried only three of each face's four endings, so which parent compound's layer meets the contact, and a surplus of up to a plane, may come from that limit or from only a slight preference"]}, "run_times": ["structure search with the learned potential PET-MAD, 7 runs (172 to 227 atoms): 578 to 1,577 s each on 16 vCPUs (AMD EPYC, Intel Xeon).", "r²SCAN relaxation in our DFT code, 3 runs (172 to 227 atoms): 224 to 460 s each on 16 vCPUs (AMD EPYC, Intel Xeon).", "r²SCAN single point in our DFT code (180 atoms): 844 s on 60 vCPUs (AMD EPYC).", "r²SCAN single point in our DFT code (172 atoms): 215 s on 16 vCPUs (Intel Xeon).", "r²SCAN single point in our DFT code (227 atoms): 393 s on 60 vCPUs (AMD EPYC)."]}